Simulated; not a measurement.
{"formula": "Ti2SnS4", "space_group": "C2/m", "property": "plasma frequency and Fermi velocity", "method": {"name": "r²SCAN", "program": "The DFT code and BoltzTraP2 26.3.1", "known_error": "In our tests on 28 metals, its plasma frequencies missed the measured ones by 13% in the median and were mostly too high, most of all in the magnets Fe and FeSn, at 1.7 and 2.6 times the measured."}, "notes": ["BoltzTraP2 interpolated the bands from 429 irreducible k-points. The sums over the Fermi surface are at 300 K, without spin–orbit coupling. The plasma frequency is Drude's, unscreened. All electrons are taken to have one mean free path λ, which isn't calculated. Correlations that make electrons heavier are left out."], "structure": {"cell": {"a": 15.456, "b": 3.415, "c": 5.973, "beta": 110.14}, "sites": [["Ti", "4i", 0.2531, 0, 0.2499], ["Sn", "2a", 0, 0, 0], ["S", "4i", 0.1497, 0, 0.8298], ["S", "4i", 0.3478, 0, 0.6716]], "relaxed_in": "r²SCAN", "starting_structure": "a calculated one from the Open Quantum Materials Database"}, "values": {"plasma_frequency_eV": 2.97, "rms_fermi_velocity_1e5_m_per_s": 3.97, "resistivity_times_mean_free_path_1e-16_ohm_m2": 23.5, "lowest_plasma_frequency_eV": 2.06, "highest_plasma_frequency_eV": 3.75, "resistivity_times_mean_free_path_along_best_axis_1e-16_ohm_m2": 14.9, "resistivity_times_mean_free_path_along_worst_axis_1e-16_ohm_m2": 46.4}, "ground_state": {"method": "r²SCAN", "program": "dft", "energy_above_hull_meV_per_atom": 64, "magnetic_order": "none"}, "notes_on_the_results": {"notes": ["The plasma frequency is 3.75 eV along b, 2.85 at 8° from the normal to the ab plane and 2.06 at 8° from a, with a root mean square of 2.97. On their own k-mesh, these sums have 0.45 states per eV and atom at the Fermi level.", "The resistivity times λ is 14.9 × 10⁻¹⁶ Ω m² along b, 25.6 at 10° from c and 46.4 at 10° from the normal to the bc plane, with a harmonic mean of 23.5."]}, "run_times": {"this_property": ["r²SCAN single point with band energies, 3 runs (7 atoms, 405 k-points): from 10 s (bands at 146 k-points) to 13 s (bands at 320 k-points) on 16 vCPUs (AMD EPYC), summing to 34 s.", "BoltzTraP2, band interpolation and Boltzmann transport, 2 runs (7 atoms, 3 bands): 3 s (146 irreducible k-points) and 3 s (429 irreducible k-points) on 4 vCPUs (Intel Xeon).", "Together these used 9.5 vCPU-minutes."]}}